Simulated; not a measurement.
{"series": "Loss of a proton from Zn(II) with n × pyrazole, at a net charge of +2", "what_changes": "the number of ligands, n", "about": "These values are gathered from the members' own records, and the series may have further members that aren't given here. A pair of members is compared in the methods that have both. The methods disagree on it if two put it in opposite orders, each by more than any stated margin, and it's otherwise too close to tell if one is within that margin. Signs are counted likewise. A percentage is null where the mean size is within the margin. Agreement between methods doesn't show that they're right.", "quantities": [{"quantity": "pKa, with 12 outer waters", "methods_and_checks": ["Single points in def2-TZVPD and SMD water, with any CCSD(T) in a local approximation (DLPNO) and near its basis limit, on B3LYP-D4's structures and vibrations of the lowest forms that a learned potential proposed, at 25 °C. Any CCSD(T) has ωB97M-V's outer waters. All methods share their arrangements, which scatter by about 6 kJ/mol a solute, so small differences between members may be chance. Against 183 pKa values of complexes and oxoacids that were measured, or follow from measured constants, ωB97M-V's values with 12 outer waters were 1.6 powers of ten off on average (26% of their mean size), with a mean error of −0.3. The other methods' average misses were: PBE0-D3(BJ) 2.2, r²SCAN-D4 2.6, CCSD(T) 2.1 (on 81). Between like-charged cases that differ only in the ion or the ligand, the 1548 changes were off by 55% of their measured mean size, and 90% of the 1221 of a power of ten or more had the right sign. Within one oxidation state, the 563 changes were off by 80% of their measured mean size, and 85% of the 362 of a power of ten or more had the right sign. The check of ωB97M-V, whose marks were 2 powers of ten, 50% and 85%, was missed. "], "members": [{"member": "n = 1", "note": "[Zn(C₃H₄N₂)(H₂O)₅]²⁺ ⇌ [Zn(C₃H₄N₂)(OH)(H₂O)₃]⁺ + H₂O + H⁺.", "ωB97M-V": 8.5, "PBE0-D3(BJ)": 5.0, "r²SCAN-D4": 5.6, "CCSD(T)": 7.0}, {"member": "n = 2", "note": "[Zn(C₃H₄N₂)₂(H₂O)₄]²⁺ ⇌ [Zn(C₃H₄N₂)₂(OH)(H₂O)₂]⁺ + H₂O + H⁺.", "ωB97M-V": 6.9, "PBE0-D3(BJ)": 4.5, "r²SCAN-D4": 4.4}], "agreement": {"margin": 0.5, "all methods": {"on_each_member's_sign": {"agree": 2, "disagree": 0}, "on_each_pair's_order": {"agree": 0, "disagree": 0, "too_close_to_tell": 1}}, "PBE0-D3(BJ) against ωB97M-V": {"on_each_member's_sign": {"agree": 2, "disagree": 0}, "on_each_pair's_order": {"agree": 0, "disagree": 0, "too_close_to_tell": 1}, "mean_difference": -2.95, "mean_absolute_difference_as_percent_of_the_mean_size": 38.3, "mean_absolute_difference_in_changes_between_members_as_percent_of_their_mean_size": 68.8}, "r²SCAN-D4 against ωB97M-V": {"on_each_member's_sign": {"agree": 2, "disagree": 0}, "on_each_pair's_order": {"agree": 1, "disagree": 0}, "mean_difference": -2.7, "mean_absolute_difference_as_percent_of_the_mean_size": 35.1, "mean_absolute_difference_in_changes_between_members_as_percent_of_their_mean_size": 25.0}}}, {"quantity": "pKa, with no outer waters", "methods_and_checks": ["Single points in def2-TZVPD and SMD water, with any CCSD(T) in a local approximation (DLPNO) and near its basis limit, on B3LYP-D4's structures and vibrations of the lowest forms that a learned potential proposed, at 25 °C. Each species' form was chosen by ωB97M-V, allowing for outer waters, and so needn't be its lowest without them, or in another method. Against 184 pKa values of complexes and oxoacids that were measured, or follow from measured constants, ωB97M-V's values with no outer waters were 3.7 powers of ten off on average (61% of their mean size), with a mean error of −1.6. The other methods' average misses were: PBE0-D3(BJ) 3.7, r²SCAN-D4 3.6, LC-ωPBE-D3(BJ) 3.8, CCSD(T) 4.3 (on 98). Between like-charged cases that differ only in the ion or the ligand, the 1583 changes were off by 91% of their measured mean size, and 87% of the 1256 of a power of ten or more had the right sign. Within one oxidation state, the 564 changes were off by 118% of their measured mean size, and 85% of the 363 of a power of ten or more had the right sign. The check of ωB97M-V, whose marks were 2 powers of ten, 50% and 85%, was missed. "], "members": [{"member": "n = 1", "note": "[Zn(C₃H₄N₂)(H₂O)₅]²⁺ ⇌ [Zn(C₃H₄N₂)(OH)(H₂O)₃]⁺ + H₂O + H⁺.", "ωB97M-V": 6.7, "PBE0-D3(BJ)": 8.8, "r²SCAN-D4": 8.4, "LC-ωPBE-D3(BJ)": 8.4, "CCSD(T)": 6.9}, {"member": "n = 2", "note": "[Zn(C₃H₄N₂)₂(H₂O)₄]²⁺ ⇌ [Zn(C₃H₄N₂)₂(OH)(H₂O)₂]⁺ + H₂O + H⁺.", "ωB97M-V": 6.7, "PBE0-D3(BJ)": 8.5, "r²SCAN-D4": 8.1, "LC-ωPBE-D3(BJ)": 8.0}], "agreement": {"margin": 0.5, "all methods": {"on_each_member's_sign": {"agree": 2, "disagree": 0}, "on_each_pair's_order": {"agree": 0, "disagree": 0, "too_close_to_tell": 1}}, "PBE0-D3(BJ) against ωB97M-V": {"on_each_member's_sign": {"agree": 2, "disagree": 0}, "on_each_pair's_order": {"agree": 0, "disagree": 0, "too_close_to_tell": 1}, "mean_difference": 1.95, "mean_absolute_difference_as_percent_of_the_mean_size": 29.1, "mean_absolute_difference_in_changes_between_members_as_percent_of_their_mean_size": null}, "r²SCAN-D4 against ωB97M-V": {"on_each_member's_sign": {"agree": 2, "disagree": 0}, "on_each_pair's_order": {"agree": 0, "disagree": 0, "too_close_to_tell": 1}, "mean_difference": 1.55, "mean_absolute_difference_as_percent_of_the_mean_size": 23.1, "mean_absolute_difference_in_changes_between_members_as_percent_of_their_mean_size": null}, "LC-ωPBE-D3(BJ) against ωB97M-V": {"on_each_member's_sign": {"agree": 2, "disagree": 0}, "on_each_pair's_order": {"agree": 0, "disagree": 0, "too_close_to_tell": 1}, "mean_difference": 1.5, "mean_absolute_difference_as_percent_of_the_mean_size": 22.4, "mean_absolute_difference_in_changes_between_members_as_percent_of_their_mean_size": null}}}]}